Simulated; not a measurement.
{"formula": "ZrNi2", "space_group": "Fd-3m", "property": "orbital make-up of the electronic states", "method": {"name": "r²SCAN, with Löwdin's projections of the states", "program": "our DFT code", "known_error": "In our tests on 61 crystals, our DFT code and VASP agreed within 0.05 eV on a centre and 1 point on a share nine times in ten, but another choice of orbitals often changes a share by 10 to 60% of itself, and typically moves a centre by 0.1 eV, or by 0.3 for an early metal's d and 0.7 for a metal's p."}, "notes": ["Our DFT code projects the states on free atoms' orbitals, made orthogonal by Löwdin's method, and our own script averages over energy, so counts and shares are approximate.", "A shell's centre is the mean energy of the middle 80% of its filled states, over all its element's atoms, and its marks are the means around their 10% and 90% points. Its count includes its share of the bonds, so a formally empty shell has one too.", "Energies are from the Fermi level, and states are counted down to −12 eV, or −17 for Zr 4d. A shell may have gaps between its marks, so its centre is a mean and needn't be a level. Weight in a distant band can pull a mark far out, and the centre too.", "Densities of states are of both spins, and are converged to about 5%, except beside narrow peaks and in dips. Those at the Fermi level are averaged over about 0.1 eV, so beside a steep edge they take in its tail.", "The rest of the states lies in shells that aren't named, such as most elements' outer s, or in no orbital, as between the atoms. Most metals' empty p shells aren't projected on, so their neighbours' counts and shares take in part of that weight.", "The remaining notes are on the crystal's structure and ground state.", "A real form can lie above another if it is made at high pressure or temperature. DFT can also misrank two forms, as r²SCAN puts rutile above anatase, and hcp Co above bcc."], "structure": {"origin_choice": 2, "cell": {"a": 6.913}, "sites": [["Zr", "8a", 0.125, 0.125, 0.125], ["Ni", "16d", 0.5, 0.5, 0.5]], "relaxed_in": "r²SCAN", "starting_structure": "a calculated one from the Materials Project"}, "values": {"filled_shells": {"Zr 4d": {"electrons_per_atom": 3.2, "centre_eV": -2.71, "lower_mark_eV": -4.9, "upper_mark_eV": -0.5}, "Ni 3d": {"electrons_per_atom": 8.8, "centre_eV": -2.34, "lower_mark_eV": -3.8, "upper_mark_eV": -1.0}}, "states_at_the_fermi_level_per_eV_per_atom": 0.97, "mean_states_per_eV_per_atom_in_ranges_from_the_fermi_level": {"−1.5 to 0 eV": 1.23, "−0.3 to 0 eV": 0.76, "0 to 0.3 eV": 1.02, "0 to 1.5 eV": 1.06}, "shares_at_the_fermi_level_percent": {"Ni 3d": 45, "Zr 4d": 38, "the rest": 16}, "states_at_the_fermi_level_per_eV_per_atom_of_its_element": {"Zr 4d": 1.11, "Ni 3d": 0.66}}, "ground_state": {"method": "r²SCAN", "program": "our DFT code", "energy_above_hull_meV_per_atom": 56, "magnetic_order": "none"}, "notes_on_the_results": {"notes": ["Within 1.5 eV of the Fermi level the density of states, per eV and atom and averaged over about 0.1 eV, is highest (2.99) at the lower end of that range. Within 1.5 eV of the Fermi level it is lowest (0.32) at the upper end of that range.", "The remaining notes are on the crystal's structure and ground state.", "Another structure of this formula, one from Alexandria in space group Cmcm, lies 40 meV per atom below the crystal."]}, "run_times": {"this_property": ["Our DFT code, r²SCAN single point with density of states (6 atoms, 9×9×9 k-mesh, 17×17×17 k-mesh for the density of states): 14 s on 4 vCPUs (AMD EPYC)."]}}